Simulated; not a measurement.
{"formula": "RbYGeS3", "space_group": "P2_1/m", "property": "relaxed structure and formation energy", "method": {"name": "r²SCAN+rVV10", "program": "dft"}, "notes": ["A learned potential took the relaxation's first steps, and DFT finished it. No distortion of lower symmetry was looked for, except any that an order of spins or orbitals brings, so the crystal may be unstable against one.", "The hull is built from a list of measured and predicted phases of these elements, in the same method. Most of those were relaxed by a learned potential and then loosely by DFT, which in a few left the potential's cell as it was.", "In our tests the cohesive energies of 22 transition metals missed by 0.4 eV per atom on average, and a compound carries its elements' errors in proportion.", "A label such as S1 counts that element's sites, in the structure's order.", "The formation energy is relative to bcc Rb, hcp Y (ferromagnetic in r²SCAN+rVV10, unlike the real metal; the moments lower that metal by about 40 meV per Y atom), diamond Ge and orthorhombic S₈.", "Our list of phases has no other structure of this formula, so none was compared.", "The gap in r²SCAN+rVV10 is typically 20 to 30% too narrow, by our tests."], "structure": {"cell": {"a": 8.408, "b": 3.882, "c": 10.787, "beta": 109.69}, "sites": [["Rb", "2e", 0.238, 0.25, 0.2803], ["Y", "2e", 0.638, 0.25, 0.1544], ["Ge", "2e", 0.1314, 0.25, 0.5605], ["S", "2e", 0.1137, 0.25, 0.7695], ["S", "2e", 0.5992, 0.25, 0.8959], ["S", "2e", 0.6723, 0.25, 0.4184]], "relaxed_in": "r²SCAN+rVV10", "before_relaxation": {"source": "a calculated one from the Open Quantum Materials Database", "space_group": "P2_1/m", "cell": {"a": 8.552, "b": 3.928, "c": 10.895, "beta": 109.84}, "sites": [["Rb", "2e", 0.23, 0.25, 0.2729], ["Y", "2e", 0.6361, 0.25, 0.1539], ["Ge", "2e", 0.1332, 0.25, 0.5629], ["S", "2e", 0.1187, 0.25, 0.7731], ["S", "2e", 0.5972, 0.25, 0.8962], ["S", "2e", 0.6738, 0.25, 0.4168]]}}, "values": {"formation_energy_eV_per_atom": -1.539, "energy_above_hull_meV_per_atom": 48, "cohesive_energy_eV_per_atom": 4.62, "band_gap_eV": 1.37, "gap_is_direct": false, "least_direct_gap_eV": 1.46, "density_g_per_cm3": 3.44, "volume_Å3_per_atom": 27.62, "magnetic_order": "none", "dimensions_of_bonding": 3, "is_polar": false, "nearest_neighbours_Å": {"Ge–S": 2.31, "Y–S": 2.7, "Rb–S": 3.32}, "neighbours": {"Rb": "7 S at 3.32 to 3.64 Å and 1 Ge at 3.43 Å", "Y": "6 S (3 at 2.70 and 3 at 2.76 Å) [YS₆ octahedron, angles 84 to 97°]", "Ge": "3 S (1 at 2.31 and 2 at 2.51 Å) [GeS₃ trigonal pyramid]", "S1": "1 Ge at 2.31 Å, 2 Y at 2.76 Å and 2 Rb at 3.42 Å", "S2": "3 Y at 2.70 Å and 2 Rb at 3.32 Å", "S3": "2 Ge at 2.51 Å (101° apart), 1 Y at 2.76 Å and 3 Rb (1 at 3.45 and 2 at 3.64 Å)"}, "shortest_distances_of_other_pairs_Å": {"Ge–Ge": 2.9, "Y–Ge": 3.6, "Y–Y": 3.88, "Rb–Rb": 3.88}, "lowest_mixture_of_other_formulas": [{"formula": "RbYGeS4", "space_group": "P2_1/m", "share_of_atoms": 0.583, "formation_energy_eV_per_atom": -1.475, "structure_is_from": "Alexandria"}, {"formula": "RbYS2", "space_group": "R-3m", "share_of_atoms": 0.333, "formation_energy_eV_per_atom": -2.182, "structure_is_from": "the Materials Project"}, {"formula": "Ge", "share_of_atoms": 0.083}], "energy_above_that_mixture_meV_per_atom": 48}, "notes_on_the_results": {"notes": ["Through its 6 S, Y shares edges with 4 Y and 2 Ge. Through its 3 S, Ge shares edges with 2 Y, and corners with 2 Ge (Ge–S–Ge 101°). That count leaves out Rb.", "No moments survive from a start with parallel spins.", "The band gap is indirect, from a point near k = (0.09, 0.11, −0.08) to Γ. At their nearest, the two edges' k-points lie 0.19 Å⁻¹ apart. The least direct gap lies at Γ. Here k is in the reciprocal axes of the conventional cell."], "on_the_method": {"known_error": "On compounds with a large volume per atom in our tests, it missed measured formation enthalpies by 0.06 eV per atom and volumes by 1.7% on average. Its competing phases and elements may have used any of our builds. Put on one zero, their energies agreed within 0.13 meV per atom in nine of ten, but about one magnetic run in fifty ended in another state."}}, "run_times": {"relaxation_and_ground_state": ["The learned potential PET-MAD, first guess at the structure, which DFT may not use (12 atoms): 11 s on 4 vCPUs (AMD EPYC).", "r²SCAN+rVV10 single point (12 atoms, 30 k-points, spin-polarised): 31 s on 4 vCPUs (Intel Xeon).", "r²SCAN+rVV10 single point (12 atoms, 120 k-points): 8 s on 16 vCPUs (Intel Xeon).", "r²SCAN+rVV10 relaxation (12 atoms, 30 k-points, 6 steps): 15 s on 16 vCPUs (Intel Xeon).", "r²SCAN+rVV10 single point with band energies (12 atoms, 30 k-points, bands at 69 k-points): 12 s on 16 vCPUs (Intel Xeon).", "r²SCAN+rVV10 single point with band energies, 2 runs (12 atoms, 30 k-points): 17 s (bands at 15 k-points) and 21 s (bands at 20 k-points) on 4 vCPUs (Intel Xeon).", "Together these used 15 vCPU-minutes."]}}